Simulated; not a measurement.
{"formula": "Ba2BiGaO6", "space_group": "R-3m", "property": "effective masses", "method": {"name": "r²SCAN without spin–orbit coupling or phonons, as the bare bands' conductivity masses, averaged over each edge's carriers at 300 K", "program": "The DFT code and BoltzTraP2 26.3.1"}, "notes": ["A carrier's mass is the harmonic mean over directions.", "The distance to the next band is the least at one k-point, among the states within 0.1 eV of the edge.", "Spin–orbit coupling on its heavy atoms can change the masses markedly."], "caution": "Some of these results are doubtful; see the notes after them.", "values": {"electron_mass_mₑ": 0.28, "electron_masses_by_direction_mₑ": {"in the ab plane": 0.25, "along c": 0.36}, "electron_density_of_states_mass_mₑ": 0.27, "effective_density_of_conduction_states_at_300_K_per_cm3": 3.6e+18, "conduction_bottom_at": "Γ", "distance_to_the_next_conduction_band_eV": 1.44, "hole_mass_mₑ": 2.7, "hole_masses_by_direction_mₑ": {"in the ab plane": 2.2, "along c": 5.1}, "hole_density_of_states_mass_mₑ": 3.8, "effective_density_of_valence_states_at_300_K_per_cm3": 1.8e+20, "valence_top_at": "Γ", "distance_to_the_next_valence_band_eV": 0.02}, "structure": {"cell": {"a": 5.879, "c": 29.443}, "sites": [["Ba", "6c", 0, 0, 0.1311], ["Ba", "6c", 0, 0, 0.2851], ["Bi", "6c", 0, 0, 0.408], ["Ga", "3a", 0, 0, 0], ["Ga", "3b", 0, 0, 0.5], ["O", "18h", 0.1541, 0.8459, 0.4574], ["O", "18h", 0.1592, 0.8408, 0.0391]], "relaxed_in": "r²SCAN", "starting_structure": "a calculated one from the Alexandria database"}, "ground_state": {"method": "r²SCAN", "program": "dft", "energy_above_hull_meV_per_atom": 43, "magnetic_order": "none"}, "notes_on_the_results": {"notes": ["The gap of these bands, 1.03 eV, is well under HSE06's with spin–orbit coupling, 2.02, so a light band's mass is probably too light.", "The remaining notes are on the crystal's structure and ground state.", "At its size, the gap in r²SCAN is typically 20 to 40% too narrow, by our tests, and can be under half the real one."], "on_the_method": {"known_error": "These bands' gap is far from HSE06's, which our tests don't cover, and a light band's mass can then be off by a factor of two or more."}}, "run_times": {"this_property": ["r²SCAN single point with band energies, 2 runs (20 atoms, 32 k-points): 28 s (bands at 28 k-points) and 41 s (bands at 29 k-points) on 4 vCPUs (Intel Xeon).", "r²SCAN single point with band energies, 4 runs (20 atoms, 32 k-points): from 18 s (bands at 157 k-points) to 34 s (bands at 320 k-points) on 16 vCPUs (Intel Xeon), summing to 99 s.", "BoltzTraP2, band interpolation and Boltzmann transport (20 atoms, 9 bands, 391 irreducible k-points): 15 s on 4 vCPUs (Intel Xeon).", "Together these used 32 vCPU-minutes."]}}